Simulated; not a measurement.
{"fragment": "SiH", "formula": "SiH", "covered_by": "Br*, 7 in the cell, or 6.2 a nm²", "face": "Mo(110)", "about": "Part of a network of reactions for the thermal atomic layer deposition of Mo on itself. The slab was cut from the crystal at rev-vdW-DF2's lattice (a = 3.149 Å), and is 6.7 Å thick, with its lowest 50% of atoms held. In rev-vdW-DF2's tests of this slab with Cl, CO and an adatom, a finer k-mesh than the energies' moved an energy of adsorption by up to 0.03 eV (1.5%), a wider cell (where the site was the same) by 0.02 eV (0.8%), and more held layers by 0.02 eV (0.9%), where the percentages are of those energies' mean size. ", "method": "Plane-wave PAW DFT in our DFT code. rev-vdW-DF2 made the structures and vibrations, from starts that learned potentials proposed, and r²SCAN+rVV10, optB88-vdW and RPBE are single points on those structures. optB88-vdW is close kin to rev-vdW-DF2, so their agreement shows little. RPBE has no dispersion, so it binds large fragments too weakly, to the slab and to each other. A star marks what is adsorbed. Energies are electronic, with no zero-point energy unless they say so. PET-MAD ran with D3 dispersion. The slab is Mo64, with its lowest 32 atoms held, in a cell of 1.12 nm² by 22.5 Å, with a dipole correction. Its k-mesh is 2×2 shifted for structures and 3×3 for energies, which are extrapolated from a Gaussian smearing of 0.2 eV. Each energy had a search for lower electronic states. rev-vdW-DF2's also tested for a magnet, and the other methods have spin only where it found one. In a bond or a structure the slab's atoms are marked (s) and the layer's (l), and z is from the slab's highest atom under the layer alone. Atoms count as bonded within 1.22 times the sum of their covalent radii plus 0.1 Å, and hollows of different stacking aren't told apart. Wavenumbers are with the slab held still, so by the reduced mass the stretch of a bond to one of its atoms is too low, by up to about half where that atom is much the lighter. The layer is held still too, so the stretch of a heavy atom's bond to one of its light atoms can be several times too low. The layer's copies are spectators, and whatever the equation names is added to them. Every structure has that same count, which stay whole on the slab but are arranged anew, and its energy is taken against the layer alone, as its own search arranged it, which needn't be the lowest way. What is added can squeeze the spectators into the rest of a small cell, which can cost more than on a wide face at this coverage. Only a metal atom that is added, bare or in a complex, may bond to spectators, and not if one of its ligands is their like. Any other bond to one counts as another species, and so as another step. Whether such a layer would form, or last at a process's temperature, isn't tested here.", "the_layer_alone_in_rev-vdW-DF2": {"copies_by_their_bonds": {"Br to 3 Mo": 6, "Br to 4 Mo": 1}}, "known_errors": ["Against 9 binding energies of H, O and small molecules on Ru, Rh and Ir, derived from measurements, the mean absolute error was 0.33 eV (29% of the mean size) in rev-vdW-DF2, 0.49 (43%) in r²SCAN+rVV10, 0.33 (29%) in optB88-vdW and 0.29 (25%) in RPBE. In rev-vdW-DF2, all of them were too strong. RPBE's error is mostly that of NH₃ and two alkanes, which it binds too weakly or not at all. In rev-vdW-DF2, 7 differences between them of over 0.2 eV (0.61 on average) were 25% off, and 100% had the right sign. So rev-vdW-DF2 missed our pass mark (0.2 eV and 25%, with differences under 50% off and 85% right in sign). Trends between faces are barely tested. No measured case had a halogen, a precursor or a large ligand, or was on Mo or a compound.", "That check is of clean faces. Among spectators only two values were checked, water's binding among O on Ru and CO's barrier to burning among O on Rh (with 0.44 of a layer, against the measured 0.5), and the mean absolute error was 0.18 eV (20% of the mean size) in rev-vdW-DF2, 0.33 (37%) in r²SCAN+rVV10, 0.18 (21%) in optB88-vdW and 0.27 (30%) in RPBE. These are too few for a pass.", "A lower arrangement may exist. A fragment that is no step's reactant has seldom had such a start.", "Of 161 random states and tops on covered faces, a search twice as long from another seed found one lower by over 0.1 eV for 29 (18%), by 1.12 eV at most, and only a higher one for 25. It found one for 1 of the 2 that had none.", "In 14 random cases with no spin in the narrower cells, VASP's r²SCAN+rVV10 gave the saddles' heights over their two ends within 0.008 eV of this program's on average (1.0% of their mean size), and 0.04 eV at worst."], "search": "The learned potential PET-MAD relaxed 56 starts, and then 32 changes to the lowest. Some were set aside, as it broke up (16 starts); it bonded to a spectator (1 start). Another learned potential relaxed the lowest again. DFT relaxed 3 of the proposed structures.", "reaction": "SiH4(g) → SiH* + 1.5 H2(g)", "its_energy_eV": {"covered": {"rev-vdW-DF2": -1.07, "r²SCAN+rVV10": -1.12, "optB88-vdW": -0.93, "RPBE": -0.58, "range": "0.54 eV, 58% of their mean size (0.19 eV without RPBE)", "signs": "agree"}, "clean": {"rev-vdW-DF2": -1.5, "r²SCAN+rVV10": -1.63, "optB88-vdW": -1.39, "RPBE": -1.2}}, "rise_from_the_clean_face_eV": {"rev-vdW-DF2": 0.43, "r²SCAN+rVV10": 0.5, "optB88-vdW": 0.46, "RPBE": 0.62, "range": "0.19 eV, 38% of their mean size (0.07 eV without RPBE)", "signs": "agree"}, "in_rev-vdW-DF2": {"bonded": "Si to 4 Mo", "bonded_on_the_clean_face": "Si to 4 Mo", "bonds_to_the_slab_Å": {"Si1–Mo(s)": [2.45, 2.45, 2.6, 3.03]}, "own_bonds_Å": {"Si1–H2": 1.5}, "bader_charge_e": -0.23, "bader_charges_e": {"Si1": 0.39, "H2": -0.62}, "work_function_eV": {"the_layer_alone": 4.38, "with_it": 4.4}, "wavenumbers_cm-1": "148 268 351 456 495 2074", "to_the_nearest_spectators_Å": ["Si1–Br(l) 3.43", "Si1–Br(l) 3.43", "Si1–Br(l) 3.93"], "structure_Å": "Si1 0.00 0.00 1.67; H2 0.18 -0.13 3.16; Mo(s) -0.69 -1.58 -0.08; Mo(s) -1.51 1.07 -0.15; Mo(s) 1.99 -1.41 -0.13; Mo(s) 1.26 1.18 -0.08; Br(l) 2.86 1.86 1.99; Br(l) -0.80 -3.32 1.99; Br(l) 3.20 -2.26 2.03"}, "run_times": ["a search for a fragment's layers with the learned potential PET-MAD (78 atoms): 1,186 s on 16 vCPUs (AMD EPYC).", "anneals by molecular dynamics, and relaxations with a learned potential, and not DFT (71 atoms): 87 s on one shared H100.", "relaxations with a learned potential, and not DFT, 2 runs (71 to 73 atoms): 1 s each on one shared H100.", "rev-vdW-DF2 relaxation of a slab in our DFT code, 7 runs (71 to 73 atoms): 37 to 144 s each on 16 vCPUs (AMD EPYC).", "rev-vdW-DF2 single point on a slab in our DFT code, with a search for lower electronic states, 3 runs (71 to 73 atoms): 21 to 251 s each on 16 vCPUs (AMD EPYC).", "a search for a fragment's poses with the learned potential PET-MAD (66 atoms): 51 s on 16 vCPUs (AMD EPYC).", "a search for a fragment's poses among spectators with the learned potential PET-MAD (73 atoms): 169 s on 16 vCPUs (Intel Xeon).", "r²SCAN+rVV10 single point on a slab in our DFT code, with a search for lower electronic states, 2 runs (71 to 73 atoms): 138 to 261 s each on 16 vCPUs (AMD EPYC, Intel Xeon).", "optB88-vdW single point on a slab in our DFT code, with a search for lower electronic states, 2 runs (71 to 73 atoms): 43 to 47 s each on 16 vCPUs (AMD EPYC).", "RPBE single point on a slab in our DFT code, with a search for lower electronic states, 2 runs (71 to 73 atoms): 32 to 62 s each on 16 vCPUs (AMD EPYC, Intel Xeon).", "rev-vdW-DF2 force constants of an adsorbate by finite differences in our DFT code (73 atoms): 132 s on 16 vCPUs (AMD EPYC)."]}